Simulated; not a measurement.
{"formula": "CsNa2SbS4", "space_group": "I-42m", "property": "relaxed structure and formation energy", "method": {"name": "r²SCAN+rVV10", "program": "dft", "known_error": "On compounds with a large volume per atom in our tests, it missed measured formation enthalpies by 0.06 eV per atom and volumes by 1.7% on average. Its competing phases and elements may have used any of our builds. Put on one zero, their energies agreed within 0.13 meV per atom in nine of ten, but about one magnetic run in fifty ended in another state."}, "notes": ["A learned potential took the relaxation's first steps, and DFT finished it. No distortion of lower symmetry was looked for, except any that an order of spins or orbitals brings, so the crystal may be unstable against one.", "The values with spin–orbit coupling rest on a further run, with no atom moved. All the others leave it out.", "The hull is built from a list of measured and predicted phases of these elements, in the same method. Most of those were relaxed by a learned potential and then loosely by DFT, which in a few left the potential's cell as it was.", "The formation energy is relative to bcc Cs, bcc Na, rhombohedral Sb and orthorhombic S₈.", "Our list of phases has no other structure of this formula, so none was compared.", "The gap in r²SCAN+rVV10 is typically 20 to 30% too narrow, by our tests."], "values": {"formation_energy_eV_per_atom": -1.005, "energy_above_hull_meV_per_atom": 3, "cohesive_energy_eV_per_atom": 3.27, "band_gap_eV": 2.77, "gap_is_direct": true, "least_direct_gap_eV": 2.77, "density_g_per_cm3": 3.04, "volume_Å3_per_atom": 29.28, "magnetic_order": "none", "formation_energy_with_spin_orbit_eV_per_atom": -1.002, "band_gap_with_spin_orbit_eV": 2.76, "least_direct_gap_with_spin_orbit_eV": 2.76, "dimensions_of_bonding": 3, "is_polar": false, "nearest_neighbours_Å": {"Sb–S": 2.34, "Na–S": 2.8, "Cs–S": 3.49}, "neighbours": {"Cs": "8 S (4 at 3.49 and 4 at 3.62 Å) [CsS₈ triangular dodecahedron]", "Na": "4 S at 2.80 Å [NaS₄, with angles of 96 and 144°]", "Sb": "4 S at 2.34 Å [SbS₄ tetrahedron]", "S": "1 Sb at 2.34 Å, 2 Na at 2.80 Å and 2 Cs at 3.49 and 3.62 Å"}, "lowest_mixture_of_other_formulas": [{"formula": "Na3SbS4", "space_group": "P-42_1c", "share_of_atoms": 0.667, "formation_energy_eV_per_atom": -0.943}, {"formula": "Cs3SbS4", "space_group": "Pnma", "share_of_atoms": 0.333, "formation_energy_eV_per_atom": -1.135, "structure_is_from": "the Materials Project"}], "energy_above_that_mixture_meV_per_atom": 3}, "structure": {"cell": {"a": 7.313, "c": 8.759}, "sites": [["Cs", "2a", 0, 0, 0], ["Na", "4d", 0, 0.5, 0.25], ["Sb", "2b", 0, 0, 0.5], ["S", "8i", 0.1873, 0.1873, 0.3497]], "relaxed_in": "r²SCAN+rVV10", "before_relaxation": {"source": "a calculated one from the Alexandria database", "space_group": "I-42m", "cell": {"a": 7.385, "c": 9.127}, "sites": [["Cs", "2a", 0, 0, 0], ["Na", "4d", 0, 0.5, 0.25], ["Sb", "2b", 0, 0, 0.5], ["S", "8i", 0.1859, 0.1859, 0.3517]]}}, "notes_on_the_results": {"notes": ["Through its 4 S, Na shares corners with 4 Na (Na–S–Na 134°) and 4 Sb. Through its 4 S, Sb shares corners with 8 Na. That count leaves out Cs.", "The relaxed crystal is itself among the listed phases, one from Alexandria.", "No moments survive from a start with parallel spins.", "The band gap is direct, at the zone-boundary point k = (0, 0, 1). Here k is in the reciprocal axes of the conventional cell."]}, "run_times": {"relaxation_and_ground_state": ["The learned potential PET-MAD, first guess at the structure, which DFT may not use (8 atoms): 10 s on 4 vCPUs (AMD EPYC).", "r²SCAN+rVV10 single point, 3 runs (8 atoms): from 6 s (3×3×3 k-mesh) to 21 s (192 k-points) on 4 vCPUs (Intel Xeon), summing to 38 s.", "r²SCAN+rVV10 relaxation (8 atoms, 45 k-points, 5 steps): 13 s on 4 vCPUs (Intel Xeon).", "r²SCAN+rVV10 single point with band energies, 2 runs (8 atoms, 75 k-points): 5 s (bands at 3 k-points) and 22 s (bands at 34 k-points) on 4 vCPUs (Intel Xeon).", "r²SCAN+rVV10+SOC single point with band energies (8 atoms, 3×3×3 k-mesh, bands at 8 k-points): 29 s on 4 vCPUs (Intel Xeon).", "Together these used 7.8 vCPU-minutes."]}}